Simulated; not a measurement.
{"formula": "ZnTa2N4", "space_group": "Fd-3m", "property": "Seebeck coefficient against doping and temperature", "of": {"carriers": "holes"}, "method": {"name": "Boltzmann equation at a constant relaxation time, on r²SCAN's bands with spin–orbit coupling", "program": "The DFT code and BoltzTraP2 26.3.1", "known_error": "In our tests on 18 doped crystals with gaps under 1 eV in r²SCAN, it missed 76 measured coefficients by 24 μV/K in the median, and nine in ten by under 100."}, "notes": ["BoltzTraP2 interpolated the bands from 53 k-points that symmetry leaves distinct, and misses further points near the edges by about 1 meV.", "The undoped values hang on the gap, and the coefficient above all on the assumption that electrons and holes have the same relaxation time. At 300 K they hold only for a perfect crystal, since a real one's defects can outnumber so few carriers. At 300 K the coefficient can be tens of μV/K off, since the sums count no state over 18 kT from the Fermi level.", "Each mass is that of one parabolic band with as many holes and the same conductivity or Seebeck coefficient. Those are of the holes alone, and count the undoped crystal's own among them.", "While one sign of carrier conducts, the coefficient depends on how the relaxation time changes with energy, and not on its length. The second set of values has scattering in proportion to the density of states, which in doped crystals missed measurements by more, nearly always falling short, and sometimes had the wrong sign.", "Doping only moves the Fermi level in the static crystal's bands, which is crude at 10²¹ per cm³. Phonon drag and polarons are left out, and whether the crystal can be so doped or so heated isn't calculated."], "caution": "Some of these results are doubtful; see the notes after them.", "structure": {"origin_choice": 2, "cell": {"a": 8.728}, "sites": [["Zn", "8a", 0.125, 0.125, 0.125], ["Ta", "16d", 0.5, 0.5, 0.5], ["N", "32e", 0.2609, 0.2609, 0.2609]], "relaxed_in": "r²SCAN", "starting_structure": "a calculated one from the Alexandria database"}, "values": {"net_doping_per_cm3": [1e+18, 1e+19, 1e+20, 1e+21], "seebeck_coefficient_microvolt_per_K": {"300 K": [464, 274, 132, 74], "600 K": [514, 427, 252, 134], "900 K": [-97, 368, 335, 179]}, "seebeck_coefficient_with_scattering_by_density_of_states_microvolt_per_K": {"300 K": [378, 188, 46, 15], "600 K": [184, 297, 125, 37], "900 K": [-324, -54, 186, 69]}, "conductivity_over_relaxation_time_1e18_per_ohm_m_s": {"300 K": [0.048, 0.46, 3.8, 28], "600 K": [0.04, 0.36, 3.3, 27], "900 K": [0.27, 0.37, 2.9, 26]}, "undoped_seebeck_coefficient_microvolt_per_K": {"300 K": -397, "600 K": -241, "900 K": -170}, "undoped_seebeck_coefficient_with_scattering_by_density_of_states_microvolt_per_K": {"300 K": -737, "600 K": -451, "900 K": -329}, "undoped_conductivity_over_relaxation_time_1e18_per_ohm_m_s": {"300 K": 3.8e-05, "600 K": 0.024, "900 K": 0.29}, "undoped_carriers_of_each_sign_per_cm3": {"300 K": 240000000000000.0, "600 K": 1.8e+17, "900 K": 2.5e+18}, "fermi_level_below_the_valence_band_top_eV": {"300 K": [-0.07, -0.01, 0.08, 0.24], "600 K": [-0.22, -0.1, 0.03, 0.21], "900 K": [-0.33, -0.23, -0.05, 0.17]}, "conductivity_mass_in_electron_masses": {"300 K": [0.59, 0.61, 0.73, 0.99], "600 K": [0.78, 0.79, 0.84, 1.0], "900 K": [0.94, 0.94, 0.97, 1.1]}, "seebeck_mass_in_electron_masses": {"300 K": [0.8, 0.83, 1.1, 2.5], "600 K": [1.4, 1.4, 1.6, 2.6], "900 K": [2.0, 2.0, 2.1, 2.7]}, "highest_power_factor_over_relaxation_time_1e10_W_per_m_K2_s": {"300 K": 15, "600 K": 49, "900 K": 82}, "doping_at_that_power_factor_per_cm3": {"300 K": 1e+21, "600 K": 1e+21, "900 K": 1e+21}, "seebeck_coefficient_at_that_power_factor_microvolt_per_K": {"300 K": 74, "600 K": 134, "900 K": 179}, "with_a_coefficient_of_at_least_100_microvolt_per_K": {"highest_power_factor_over_relaxation_time_1e10_W_per_m_K2_s": {"300 K": 9.1}, "doping_at_that_power_factor_per_cm3": {"300 K": 3e+20}, "seebeck_coefficient_at_that_power_factor_microvolt_per_K": {"300 K": 100}}, "gap_of_these_bands_eV": 0.55}, "ground_state": {"method": "r²SCAN", "program": "dft", "energy_above_hull_meV_per_atom": 30, "magnetic_order": "none"}, "notes_on_the_results": {"notes": ["The undoped crystal's own electrons and holes change the coefficient by 10 μV/K or more up to 10¹⁸ per cm³ at 600 K and up to 10¹⁹ at 900 K, and the second set's often at heavier doping and lower temperature too. Those values, of which some even have their sign reversed, hang on the gap, and on giving electrons and holes the same relaxation time. r²SCAN usually makes a gap too narrow. HSE06 gives these bands a gap of 1.10 eV.", "The bands have a gap of 0.55 eV, against a gap of 0.56 eV without spin–orbit coupling.", "Within 0.3 eV of their top, the valence bands have maxima at Γ (one valley, shared by 2 bands) and at Γ (one valley, 0.08 eV lower).", "The highest power factor is sought among the dopings of 10¹⁷ to 10²¹ per cm³ that give the coefficient the carriers' own sign, and leave the Fermi level within 0.5 eV of the gap. At 300, 600 and 900 K it is still rising at one of those limits. At 300 K its coefficient is under 100 μV/K in size, so the carriers' own conduction of heat would leave a poor thermoelectric.", "The remaining notes are on the crystal's structure and ground state.", "At its size, the gap in r²SCAN is typically 20 to 40% too narrow, by our tests, and can be under half the real one."]}, "run_times": {"this_property": ["r²SCAN+SOC single point with band energies, 3 runs (14 atoms, 5×5×5 k-mesh): from 8 s (bands at 10 k-points) to 13 s (bands at 51 k-points) on 16 vCPUs (AMD EPYC), summing to 30 s.", "BoltzTraP2, band interpolation and Boltzmann transport (14 atoms, 9 bands, 53 irreducible k-points): 5 s on 4 vCPUs (AMD EPYC).", "BoltzTraP2, band interpolation and search for valleys (14 atoms, 9 bands, 53 irreducible k-points): 3 s on 4 vCPUs (AMD EPYC).", "Together these used 8.5 vCPU-minutes."]}}